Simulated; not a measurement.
{"formula": "Ba2CdTe3", "space_group": "Pnma", "property": "infrared spectrum", "method": {"name": "r²SCAN+rVV10, from the harmonic vibrations at Γ and the Born charges, with the response to a field in r²SCAN", "program": "dft", "known_error": "In our tests of r²SCAN on 200 measured infrared and Raman lines of 41 crystals, half of the frequencies were within 1.6% and nine in ten within 7%, soft ones worst, but no intensity was compared with a measurement."}, "notes": ["By symmetry, the optical modes are 12Ag + 6B1g + 12B2g + 6B3g, seen in Raman spectra alone; 11B1u + 5B2u + 11B3u, seen in infrared spectra alone; and 6Au, seen in neither.", "Only a few kinds of bond are examined in naming a mode's motion, so it may also stretch others.", "The lines are at their harmonic, transverse frequencies. Stability away from Γ wasn't calculated. Intensities are areas, averaged over directions and for a mole of the formula as it's written. A relative one has the largest as 100, and is null where symmetry forbids the line. Brackets give the direction of the field that is absorbed. Only the main shares of the kinetic energy are given.", "The values leave out spin–orbit coupling.", "The remaining notes are on the crystal's structure and ground state.", "The gap in r²SCAN+rVV10 is typically 20 to 30% too narrow, by our tests.", "With spin–orbit coupling a gap in r²SCAN+rVV10 is usually too narrow, so it needn't be nearer the real one than the gap without."], "caution": "The crystal's structure or ground state is in some doubt; see the notes after the results.", "values": {"infrared_active_lines": 27, "strongest_line_cm-1": 97, "its_intensity_km_per_mol": 177, "total_intensity_km_per_mol": 848, "highest_polar_longitudinal_frequency_cm-1": 162, "lines": [{"frequency_cm-1": 26, "symmetry": "Au", "relative_intensity": null, "raman_active": false, "kinetic_energy": "Te 47%, Ba 34%, Cd 19%"}, {"frequency_cm-1": 27, "symmetry": "Ag", "relative_intensity": null, "raman_active": true, "kinetic_energy": "Te 47%, Ba 44%"}, {"frequency_cm-1": 29, "symmetry": "B1g", "relative_intensity": null, "raman_active": true, "kinetic_energy": "Te 55%, Ba 39%"}, {"frequency_cm-1": 30, "symmetry": "B1u (∥ c)", "relative_intensity": 0, "raman_active": false, "kinetic_energy": "Te 46%, Ba 33%, Cd 21%"}, {"frequency_cm-1": 40, "symmetry": "B2g", "relative_intensity": null, "raman_active": true, "kinetic_energy": "Te 44%, Ba 42%"}, {"frequency_cm-1": 40, "symmetry": "B1g", "relative_intensity": null, "raman_active": true, "kinetic_energy": "Ba 40%, Te 40%, Cd 20%"}, {"frequency_cm-1": 41, "symmetry": "B3u (∥ a)", "relative_intensity": 0, "raman_active": false, "kinetic_energy": "Ba 48%, Te 44%"}, {"frequency_cm-1": 41, "symmetry": "B3g", "relative_intensity": null, "raman_active": true, "kinetic_energy": "Ba 43%, Te 41%, Cd 16%"}, {"frequency_cm-1": 42, "symmetry": "B2u (∥ b)", "relative_intensity": 0, "raman_active": false, "kinetic_energy": "Te 54%, Ba 40%"}, {"frequency_cm-1": 43, "symmetry": "Ag", "relative_intensity": null, "raman_active": true, "kinetic_energy": "Ba 45%, Te 42%"}, {"frequency_cm-1": 47, "symmetry": "B2g", "relative_intensity": null, "raman_active": true, "kinetic_energy": "Te 51%, Cd 29%, Ba 19%"}, {"frequency_cm-1": 48, "symmetry": "Ag", "relative_intensity": null, "raman_active": true, "kinetic_energy": "Te 38%, Ba 31%, Cd 31%"}, {"frequency_cm-1": 51, "symmetry": "B2g", "relative_intensity": null, "raman_active": true, "kinetic_energy": "Ba 46%, Te 30%, Cd 23%"}, {"frequency_cm-1": 53, "symmetry": "B3u (∥ a)", "relative_intensity": 0, "raman_active": false, "kinetic_energy": "Te 57%, Cd 34%"}, {"frequency_cm-1": 54, "symmetry": "B3g", "relative_intensity": null, "raman_active": true, "kinetic_energy": "Te 44%, Cd 43%"}, {"frequency_cm-1": 55, "symmetry": "Ag", "relative_intensity": null, "raman_active": true, "kinetic_energy": "Te 44%, Ba 34%, Cd 21%"}, {"frequency_cm-1": 56, "symmetry": "Au", "relative_intensity": null, "raman_active": false, "kinetic_energy": "Te 44%, Cd 38%, Ba 18%"}, {"frequency_cm-1": 57, "symmetry": "B1u (∥ c)", "relative_intensity": 8, "raman_active": false, "kinetic_energy": "Te 85%"}, {"frequency_cm-1": 57, "symmetry": "B2u (∥ b)", "relative_intensity": 0, "raman_active": false, "kinetic_energy": "Te 47%, Cd 37%, Ba 16%"}, {"frequency_cm-1": 58, "symmetry": "B1g", "relative_intensity": null, "raman_active": true, "kinetic_energy": "Te 49%, Cd 34%, Ba 18%"}, {"frequency_cm-1": 59, "symmetry": "B3u (∥ a)", "relative_intensity": 0, "raman_active": false, "kinetic_energy": "Te 50%, Ba 48%"}, {"frequency_cm-1": 61, "symmetry": "B3u (∥ a)", "relative_intensity": 0, "raman_active": false, "kinetic_energy": "Te 63%, Ba 24%"}, {"frequency_cm-1": 64, "symmetry": "B2g", "relative_intensity": null, "raman_active": true, "kinetic_energy": "Te 87%"}, {"frequency_cm-1": 65, "symmetry": "B1u (∥ c)", "relative_intensity": 0, "raman_active": false, "kinetic_energy": "Te 36%, Ba 33%, Cd 31%"}, {"frequency_cm-1": 68, "symmetry": "Ag", "relative_intensity": null, "raman_active": true, "kinetic_energy": "Te 58%, Ba 28%"}, {"frequency_cm-1": 71, "symmetry": "B3g", "relative_intensity": null, "raman_active": true, "kinetic_energy": "Te 69%, Ba 30%"}, {"frequency_cm-1": 72, "symmetry": "Au", "relative_intensity": null, "raman_active": false, "kinetic_energy": "Te 82%, Ba 18%"}, {"frequency_cm-1": 73, "symmetry": "B2g", "relative_intensity": null, "raman_active": true, "kinetic_energy": "Ba 62%, Cd 26%"}, {"frequency_cm-1": 73, "symmetry": "B3g", "relative_intensity": null, "raman_active": true, "kinetic_energy": "Ba 68%, Te 32%"}, {"frequency_cm-1": 74, "symmetry": "Au", "relative_intensity": null, "raman_active": false, "kinetic_energy": "Ba 79%, Te 18%"}, {"frequency_cm-1": 74, "symmetry": "B3u (∥ a)", "relative_intensity": 3, "raman_active": false, "kinetic_energy": "Ba 65%, Te 21%"}, {"frequency_cm-1": 75, "symmetry": "B1u (∥ c)", "relative_intensity": 20, "raman_active": false, "kinetic_energy": "Ba 64%, Te 24%"}, {"frequency_cm-1": 78, "symmetry": "Ag", "relative_intensity": null, "raman_active": true, "kinetic_energy": "Ba 57%, Te 38%"}, {"frequency_cm-1": 83, "symmetry": "B3u (∥ a)", "relative_intensity": 57, "raman_active": false, "kinetic_energy": "Ba 70%, Te 28%"}, {"frequency_cm-1": 85, "symmetry": "B2g", "relative_intensity": null, "raman_active": true, "kinetic_energy": "Ba 49%, Te 48%"}, {"frequency_cm-1": 85, "symmetry": "B1u (∥ c)", "relative_intensity": 4, "raman_active": false, "kinetic_energy": "Ba 76%"}, {"frequency_cm-1": 88, "symmetry": "Ag", "relative_intensity": null, "raman_active": true, "kinetic_energy": "Ba 62%, Te 37%"}, {"frequency_cm-1": 89, "symmetry": "B2u (∥ b)", "relative_intensity": 2, "raman_active": false, "kinetic_energy": "Ba 54%, Te 44%"}, {"frequency_cm-1": 89, "symmetry": "B1g", "relative_intensity": null, "raman_active": true, "kinetic_energy": "Ba 53%, Te 45%"}, {"frequency_cm-1": 92, "symmetry": "B1u (∥ c)", "relative_intensity": 0, "raman_active": false, "kinetic_energy": "Ba 72%, Te 27%"}, {"frequency_cm-1": 94, "symmetry": "Au", "relative_intensity": null, "raman_active": false, "kinetic_energy": "Te 50%, Ba 49%"}, {"frequency_cm-1": 94, "symmetry": "B2g", "relative_intensity": null, "raman_active": true, "kinetic_energy": "Ba 80%, Te 18%"}, {"frequency_cm-1": 95, "symmetry": "B3g", "relative_intensity": null, "raman_active": true, "kinetic_energy": "Te 54%, Ba 44%"}, {"frequency_cm-1": 96, "symmetry": "B1u (∥ c)", "relative_intensity": 38, "raman_active": false, "kinetic_energy": "Te 70%, Ba 29%"}, {"frequency_cm-1": 97, "symmetry": "B2u (∥ b)", "relative_intensity": 100, "raman_active": false, "kinetic_energy": "Ba 53%, Te 47%"}, {"frequency_cm-1": 97, "symmetry": "B1g", "relative_intensity": null, "raman_active": true, "kinetic_energy": "Te 50%, Ba 48%"}, {"frequency_cm-1": 100, "symmetry": "B3u (∥ a)", "relative_intensity": 41, "raman_active": false, "kinetic_energy": "Te 54%, Ba 45%"}, {"frequency_cm-1": 101, "symmetry": "Ag", "relative_intensity": null, "raman_active": true, "kinetic_energy": "Te 53%, Ba 46%"}, {"frequency_cm-1": 102, "symmetry": "B2g", "relative_intensity": null, "raman_active": true, "kinetic_energy": "Te 56%, Ba 42%"}, {"frequency_cm-1": 107, "symmetry": "Ag", "relative_intensity": null, "raman_active": true, "kinetic_energy": "Te 58%, Ba 42%"}, {"frequency_cm-1": 108, "symmetry": "B1u (∥ c)", "relative_intensity": 48, "raman_active": false, "kinetic_energy": "Te 62%, Ba 36%"}, {"frequency_cm-1": 109, "symmetry": "B2g", "relative_intensity": null, "raman_active": true, "kinetic_energy": "Te 71%, Ba 27%"}, {"frequency_cm-1": 116, "symmetry": "B3u (∥ a)", "relative_intensity": 0, "raman_active": false, "kinetic_energy": "Te 80%"}, {"frequency_cm-1": 119, "symmetry": "B1u (∥ c)", "relative_intensity": 0, "raman_active": false, "kinetic_energy": "Te 85%"}, {"frequency_cm-1": 120, "symmetry": "Ag", "relative_intensity": null, "raman_active": true, "kinetic_energy": "Te 82%"}, {"frequency_cm-1": 120, "symmetry": "B2g", "relative_intensity": null, "raman_active": true, "kinetic_energy": "Te 77%, Ba 16%"}, {"frequency_cm-1": 127, "symmetry": "B3u (∥ a)", "relative_intensity": 23, "raman_active": false, "kinetic_energy": "Te 51%, Ba 36%"}, {"frequency_cm-1": 133, "symmetry": "B2u (∥ b)", "relative_intensity": 65, "raman_active": false, "kinetic_energy": "Te 59%, Cd 40%", "motion": "stretches Cd–Te"}, {"frequency_cm-1": 134, "symmetry": "Au", "relative_intensity": null, "raman_active": false, "kinetic_energy": "Te 59%, Cd 40%", "motion": "stretches Cd–Te"}, {"frequency_cm-1": 136, "symmetry": "B1g", "relative_intensity": null, "raman_active": true, "kinetic_energy": "Te 61%, Cd 37%", "motion": "stretches Cd–Te"}, {"frequency_cm-1": 136, "symmetry": "B3g", "relative_intensity": null, "raman_active": true, "kinetic_energy": "Te 62%, Cd 37%", "motion": "stretches Cd–Te"}, {"frequency_cm-1": 139, "symmetry": "B3u (∥ a)", "relative_intensity": 9, "raman_active": false, "kinetic_energy": "Te 49%, Cd 49%", "motion": "stretches Cd–Te"}, {"frequency_cm-1": 140, "symmetry": "B1u (∥ c)", "relative_intensity": 6, "raman_active": false, "kinetic_energy": "Te 51%, Cd 47%", "motion": "stretches Cd–Te"}, {"frequency_cm-1": 141, "symmetry": "Ag", "relative_intensity": null, "raman_active": true, "kinetic_energy": "Te 53%, Cd 46%", "motion": "stretches Cd–Te"}, {"frequency_cm-1": 146, "symmetry": "B3u (∥ a)", "relative_intensity": 24, "raman_active": false, "kinetic_energy": "Te 53%, Cd 43%", "motion": "stretches Cd–Te"}, {"frequency_cm-1": 150, "symmetry": "B2g", "relative_intensity": null, "raman_active": true, "kinetic_energy": "Te 51%, Cd 46%", "motion": "stretches Cd–Te"}, {"frequency_cm-1": 151, "symmetry": "B1u (∥ c)", "relative_intensity": 29, "raman_active": false, "kinetic_energy": "Te 49%, Cd 45%", "motion": "stretches Cd–Te"}, {"frequency_cm-1": 153, "symmetry": "Ag", "relative_intensity": null, "raman_active": true, "kinetic_energy": "Te 49%, Cd 46%", "motion": "stretches Cd–Te"}, {"frequency_cm-1": 162, "symmetry": "B2g", "relative_intensity": null, "raman_active": true, "kinetic_energy": "Te 53%, Cd 40%", "motion": "stretches Cd–Te"}]}, "structure": {"cell": {"a": 9.846, "b": 4.761, "c": 19.136}, "sites": [["Ba", "4c", 0.0734, 0.25, 0.2133], ["Ba", "4c", 0.2463, 0.25, 0.9616], ["Cd", "4c", 0.1301, 0.25, 0.6357], ["Te", "4c", 0.0115, 0.25, 0.403], ["Te", "4c", 0.1936, 0.25, 0.7794], ["Te", "4c", 0.3872, 0.25, 0.5714]], "relaxed_in": "r²SCAN+rVV10", "starting_structure": "a measured one from the Crystallography Open Database"}, "ground_state": {"method": "r²SCAN+rVV10", "program": "dft", "energy_above_hull_meV_per_atom": 0, "magnetic_order": "none"}, "notes_on_the_results": {"notes": ["The Born charges, as means over directions and each element's atoms, are 2.68 for Ba, 2.03 for Cd and −2.46 for Te. A line's dipole needn't follow from the mean Born charges, since their principal values run from 1.96 to 3.17 for Ba and from −3.18 to −1.89 for Te.", "The remaining notes are on the crystal's structure and ground state.", "The ground state's band edges weren't searched for again with spin–orbit coupling, so its gap with that may be too wide."]}, "run_times": {"this_property": ["r²SCAN+rVV10 finite-difference Γ-point phonons with their ground state (24 atoms, 16 k-points): 4.9 min on 16 vCPUs (Intel Xeon).", "r²SCAN DFPT permittivity and Born charges with their ground state (24 atoms, 16 k-points, 64-point k-mesh for the density and further k-points of its own for the field's response): 15 min on 4 vCPUs (Intel Xeon 6975P-C).", "Together these used 2.3 vCPU-hours."]}}